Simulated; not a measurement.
{"formula": "Sc2FeAl3", "space_group": "P6_3/mmc", "property": "plasma frequency and Fermi velocity", "method": {"name": "r²SCAN", "program": "The DFT code and BoltzTraP2 26.3.1", "known_error": "In our tests on 28 metals, its plasma frequencies missed the measured ones by 13% in the median and were mostly too high, most of all in the magnets Fe and FeSn, at 1.7 and 2.6 times the measured."}, "notes": ["BoltzTraP2 interpolated the bands from 1560 irreducible k-points. The sums over the Fermi surface are at 300 K, without spin–orbit coupling, averaged over magnetic domains. The plasma frequency is Drude's, unscreened. All electrons are taken to have one mean free path λ, which isn't calculated. Correlations that make electrons heavier are left out.", "These are the figures of the magnetic order that is given, and can change much with that order.", "The remaining notes are on the crystal's structure and ground state.", "r²SCAN can give a metal moments that are too large, or that the real one lacks, and can choose the wrong order."], "caution": "The crystal's structure or ground state is in some doubt; see the notes after the results.", "structure": {"cell": {"a": 5.311, "c": 8.407}, "sites": [["Sc", "4f", "1/3", "2/3", 0.0575], ["Fe", "2a", 0, 0, 0], ["Al", "6h", 0.8341, 0.6682, 0.25]], "relaxed_in": "r²SCAN", "starting_structure": "a calculated one from the Open Quantum Materials Database"}, "values": {"plasma_frequency_eV": 2.04, "rms_fermi_velocity_1e5_m_per_s": 2.0, "resistivity_times_mean_free_path_1e-16_ohm_m2": 25.4, "lowest_plasma_frequency_eV": 1.87, "highest_plasma_frequency_eV": 2.35, "resistivity_times_mean_free_path_along_best_axis_1e-16_ohm_m2": 20.0, "resistivity_times_mean_free_path_along_worst_axis_1e-16_ohm_m2": 29.4}, "ground_state": {"method": "r²SCAN", "program": "dft", "energy_above_hull_meV_per_atom": 0, "magnetic_order": "antiferromagnetic"}, "notes_on_the_results": {"notes": ["The plasma frequency is 1.87 eV in the ab plane and 2.35 along c, with a root mean square of 2.04. On their own k-mesh, these sums have 0.68 states per eV and atom at the Fermi level.", "The resistivity times λ is 29.4 × 10⁻¹⁶ Ω m² in the ab plane and 20.0 along c, with a harmonic mean of 25.4.", "The remaining notes are on the crystal's structure and ground state.", "In its magnetic order, a distortion strains the crystal by up to 0.2% and shifts atoms by up to 0.01 Å, which is averaged out in the structure that is given."]}, "run_times": {"this_property": ["r²SCAN single point with band energies, 13 runs (24 atoms, 224 k-points, spin-polarised): from 29 s (bands at 45 k-points) to 91 s (bands at 390 k-points) on 16 vCPUs (AMD EPYC), summing to 15 min.", "BoltzTraP2, band interpolation and Boltzmann transport, 5 runs (24 atoms, 28 bands): from 5 s (45 irreducible k-points) to 28 s (1,560 irreducible k-points) on 4 vCPUs (AMD EPYC), summing to 53 s.", "Together these used 4.0 vCPU-hours."]}}